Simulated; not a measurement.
{"formula": "Y2NBr3", "space_group": "C2/m", "property": "orbital make-up of the electronic states", "method": {"name": "r²SCAN+rVV10, with Löwdin's projections of the states", "program": "our DFT code", "known_error": "In our tests on 61 crystals, our DFT code and VASP agreed within 0.05 eV on a centre and 1 point on a share nine times in ten, but another choice of orbitals often changes a share by 10 to 60% of itself, and typically moves a centre by 0.1 eV, or by 0.3 for an early metal's d and 0.7 for a metal's p."}, "notes": ["Our DFT code projects the states on free atoms' orbitals, made orthogonal by Löwdin's method, and our own script averages over energy, so counts and shares are approximate.", "A shell's centre is the mean energy of the middle 80% of its filled states, over all its element's atoms, and its marks are the means around their 10% and 90% points. Its count includes its share of the bonds, so a formally empty shell has one too.", "What a shell has below the lowest energy that is counted, as in the 2s bands of N, O and F, is left out, so its count can be short.", "Energies are from the valence-band top, and states are counted down to −12 eV. A shell may have gaps between its marks, so its centre is a mean and needn't be a level. Weight in a distant band can pull a mark far out, and the centre too.", "The shares of the highest filled and the lowest empty state are means over any states that are degenerate with them. Those within 0.3 eV can differ, since a flatter band nearby can outweigh that state.", "The rest of the states lies in shells that aren't named, such as most elements' outer s, or in no orbital, as between the atoms. Most metals' empty p shells aren't projected on, so their neighbours' counts and shares take in part of that weight.", "The d shell of Y is wide enough to take in part of the neighbours' states, so its weight in the filled states can be too high.", "These states are calculated without spin–orbit coupling, which would split Br 4p.", "The remaining notes are on the crystal's structure and ground state.", "The gap of a halide in r²SCAN+rVV10 is typically 25 to 35% too narrow, by our tests."], "caution": "The crystal's structure or ground state is in some doubt; see the notes after the results.", "structure": {"cell": {"a": 16.875, "b": 3.85, "c": 10.997, "beta": 121.34}, "sites": [["Y", "4i", 0.0806, 0, 0.4554], ["Y", "4i", 0.3661, 0, 0.2137], ["N", "4i", 0.0738, 0, 0.6539], ["Br", "4i", 0.1629, 0, 0.015], ["Br", "4i", 0.2752, 0, 0.3829], ["Br", "4i", 0.4517, 0, 0.761]], "relaxed_in": "r²SCAN+rVV10", "starting_structure": "a calculated one, made by putting other elements into a structure from the Materials Project or the Crystallography Open Database and relaxing it with the learned potential PET-OMat"}, "values": {"filled_shells": {"Y 4d": {"electrons_per_atom": 1.6, "centre_eV": -2.3, "lower_mark_eV": -7.5, "upper_mark_eV": -0.6}, "N 2p": {"electrons_per_atom": 4.1, "centre_eV": -0.99, "lower_mark_eV": -2.4, "upper_mark_eV": -0.3}, "Br 4p": {"electrons_per_atom": 5.4, "centre_eV": -2.58, "lower_mark_eV": -3.8, "upper_mark_eV": -1.2}}, "shares_within_0.3_eV_of_the_valence_band_top_percent": {"N 2p": 70, "Br 4p": 14, "Y 4d": 12, "the rest": 3}, "shares_within_0.3_eV_of_the_conduction_band_bottom_percent": {"Y 4d": 70, "Br 4p": 15, "N 2p": 2, "the rest": 12}, "shares_of_the_highest_filled_state_percent": {"N 2p": 80, "Y 4d": 9, "Br 4p": 6, "the rest": 4}, "shares_of_the_lowest_empty_state_percent": {"Y 4d": 71, "Br 4p": 16, "N 2p": 1, "the rest": 13}}, "ground_state": {"method": "r²SCAN+rVV10", "program": "our DFT code", "energy_above_hull_meV_per_atom": 9, "magnetic_order": "none"}, "notes_on_the_results": {"notes": ["The remaining notes are on the crystal's structure and ground state.", "The crystal lies 9 meV per atom above another structure of this formula, one built by analogy with a form of Gd₂NBr₃, in space group P-1."]}, "run_times": {"this_property": ["Our DFT code, r²SCAN+rVV10 single point with density of states (12 atoms, 7×7×7 k-mesh, 15×15×15 k-mesh for the density of states): 95 s on 16 vCPUs (AMD EPYC)."]}}